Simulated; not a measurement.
{"formula": "TiO2", "space_group": "Pnma", "property": "elastic stiffness", "method": {"name": "r²SCAN, from the stresses under strains of about 1% with the atoms relaxed, at 0 K", "program": "dft", "known_error": "In our tests of r²SCAN on semiconductors and insulators without moments, the bulk modulus was typically 6% from the measured one (167 crystals), and the shear modulus 4%, mostly too high (57)."}, "notes": ["The constants are the independent ones, in Voigt's notation, with x along a and y in the plane of a and b.", "The first three moduli are a polycrystal's, as Hill's means of Reuss's and Voigt's bounds, and they give the sound speeds and the Debye temperature. The hydrostatic bulk modulus is a single crystal's, in the limit of zero pressure. The minimum conductivity is Cahill's estimate of what vibrations alone would carry in the same solid fully disordered, at high temperature, and isn't the crystal's.", "An elastically stable crystal can still have unstable vibrations.", "The remaining notes are on the crystal's structure and ground state.", "A real form can lie above another if it is made at high pressure or temperature. DFT can also misrank two forms, as r²SCAN puts rutile above anatase, and hcp Co above bcc.", "The gap in r²SCAN is typically 20 to 30% too narrow, by our tests."], "caution": "Some of these results are doubtful; see the notes after them.", "values": {"bulk_modulus_GPa": 89.1, "shear_modulus_GPa": 59.8, "young_modulus_GPa": 147, "poisson_ratio": 0.23, "elastically_stable": true, "elastic_constants_GPa": {"C11": 116, "C12": 31.3, "C13": 60.5, "C22": 375, "C23": 44.4, "C33": 113, "C44": 52.9, "C55": 41.5, "C66": 98.3}, "density_g_per_cm3": 3.9, "hydrostatic_bulk_modulus_GPa": 81.0, "bulk_modulus_bounds_GPa": [81.0, 97.3], "shear_modulus_bounds_GPa": [50.0, 69.7], "universal_anisotropy_index": 2.2, "bulk_over_shear_modulus": 1.49, "young_moduli_along_x_y_z_GPa": [83.1, 357, 78.7], "linear_compressibilities_along_x_y_z_per_TPa": [5.41, 1.58, 5.36], "longitudinal_sound_speed_km_per_s": 6.58, "transverse_sound_speed_km_per_s": 3.92, "mean_sound_speed_km_per_s": 4.34, "debye_temperature_K": 575, "minimum_lattice_thermal_conductivity_W_per_m_K": 1.6}, "measured": ["Measured on TiO2 (rutile, P42/mnm): Debye temperature 780.1 K (298 K, from elastic constants, Hill average of single-crystal elastic constants, ultrasonic pulse).", "Measured on TiO2 (tetragonal): Debye temperature 760 K (single crystal).", "Measured on TiO2 (phase not stated): Debye temperature 760 K (calorimetric, low-temperature limit).", "Measured on TiO2 (P42/mnm): Poisson's ratio 0.28 (296 K, purity 99.6%, sample density 4.01 g/cm3).", "Measured on TiO2 (phase not stated): Poisson's ratio 0.28 (polycrystal, 298 K).", "Measured on TiO2 (rutile, P42/mnm): Poisson's ratio 0.28.", "Measured on TiO2 (phase not stated): Young's modulus 280 GPa (typical, dense ceramic).", "Measured on TiO2 (rutile, P42/mnm): Young's modulus 282 GPa (polycrystal, 298 K).", "Measured on TiO2 (phase not stated): Young's modulus 287 GPa (single crystal).", "Measured: bulk modulus 309 GPa (quasi-hydrostatic compression in a laser-heated diamond anvil cell).", "Measured: density 3.87 g/cm³ (TiO2-R (ramsdellite)).", "Measured on TiO2 (rutile, P42/mnm): longitudinal speed of sound 9.21 km/s (isotropic polycrystalline average).", "Measured on TiO2 (P42/mnm): longitudinal speed of sound 9.26 km/s (Voigt-Reuss-Hill average of measured elastic constants).", "Measured on TiO2 (rutile, P42/mnm): shear modulus 113.1 GPa.", "Measured on TiO2 (phase not stated): shear modulus 111.5 GPa (ceramic, pore-free).", "Measured on TiO2 (rutile, P42/mnm): shear modulus 112.44 GPa (single crystal, 298 K, Hill average from single-crystal constants, ultrasonic pulse).", "Measured on TiO2 (phase not stated): transverse speed of sound 5.13 km/s (298 K).", "Measured on TiO2 (rutile, P42/mnm): transverse speed of sound 5400 m/s (average value).", "Measured on TiO2 (rutile, P42/mnm): transverse speed of sound 5.04 km/s."], "structure": {"cell": {"a": 9.402, "b": 2.959, "c": 4.887}, "sites": [["Ti", "4c", 0.1365, 0.25, 0.0867], ["O", "4c", 0.2648, 0.25, 0.3785], ["O", "4c", 0.4736, 0.25, 0.7075]], "relaxed_in": "r²SCAN", "starting_structure": "a measured one from the Crystallography Open Database"}, "ground_state": {"method": "r²SCAN", "program": "dft", "energy_above_hull_meV_per_atom": 57, "magnetic_order": "none"}, "notes_on_the_results": {"notes": ["The crystal is so anisotropic that its polycrystal's shear modulus, and what follows from that, is only a rough guide.", "The remaining notes are on the crystal's structure and ground state.", "The crystal lies 57 meV per atom above another structure of this formula, a measured one (COD 7206075) in space group I4_1/amd."]}, "run_times": {"this_property": ["r²SCAN relaxation in a fixed cell for the elastic constants, 7 runs (12 atoms, 150 k-points): from 8 s (5 steps) to 12 s (6 steps) on 16 vCPUs (AMD EPYC), summing to 68 s."]}}